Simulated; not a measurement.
{"formula": "CrFe12Ge3", "space_group": "Pm-3m", "property": "electric field gradients and quadrupole couplings", "method": {"name": "r²SCAN", "program": "dft", "known_error": "In our tests on 74 crystals, none a known magnet or with a U, 83 quadrupole couplings lay typically 10% from the measured ones, but small ones can be far off, and in four salts with nearly degenerate d orbitals Fe's Mössbauer splittings were mostly 1.6 to 3 times too large."}, "notes": ["The gradients are for atoms at rest. Vzz is the tensor's principal value of largest size. A coupling is the size of eQVzz/h, for the isotope's tabulated quadrupole moment Q (Stone, IAEA, INDC(NDS)-0833, 2021). A site's number counts its element's sites in the structure's order.", "The gradients are those of the magnetic state, whose order, uneven filling of the orbitals or slight distortion can give a site a gradient or an asymmetry that the structure's symmetry forbids. Where it makes a site's atoms differ, the largest is given. An NQR line leaves out the hyperfine field of that order, which would split it.", "The remaining notes are on the crystal's structure and ground state.", "r²SCAN puts the magnetic metals Cr, Fe and Co too low in energy beside many of their compounds, so one that has been made can seem unstable, most of all where that element is among its competing phases.", "r²SCAN can give a metal moments that are too large, or that the real one lacks, and can choose the wrong order."], "caution": "Some of these results are doubtful; see the notes after them.", "values": {"sites": {"Cr": {"Vzz_1e21_V_per_m2": 0.0}, "Fe1": {"Vzz_1e21_V_per_m2": 0.0}, "Fe2": {"Vzz_1e21_V_per_m2": -2.24, "asymmetry": 0.0}, "Fe3": {"Vzz_1e21_V_per_m2": 1.07, "asymmetry": 0.0}, "Ge": {"Vzz_1e21_V_per_m2": -0.43, "asymmetry": 0.0, "Vzz_axis": "along ⟨100⟩", "isotope": "73Ge", "quadrupole_coupling_size_MHz": 2.04, "highest_NQR_line_MHz": 0.34}}}, "structure": {"cell": {"a": 5.755}, "sites": [["Cr", "1a", 0, 0, 0], ["Fe", "1b", 0.5, 0.5, 0.5], ["Fe", "3d", 0.5, 0, 0], ["Fe", "8g", 0.2478, 0.2478, 0.2478], ["Ge", "3c", 0, 0.5, 0.5]], "relaxed_in": "r²SCAN", "starting_structure": "a calculated one, made by putting other elements into a structure from the Materials Project or the Crystallography Open Database and relaxing it with the learned potential PET-OMat"}, "ground_state": {"method": "r²SCAN", "program": "dft", "energy_above_hull_meV_per_atom": 91, "magnetic_order": "ferrimagnetic"}, "notes_on_the_results": {"notes": ["Among the atoms of Ge, Vzz lies along 3 different directions.", "By Löwdin's projections, Ge's p orbital along the axis of Vzz holds 1.19 electrons, and the two across it 1.15 each on average. These counts move charge from anions to cations, so they compare only between sites with like neighbours, and to about 0.03 electron. In our tests an imbalance of under 0.2 electron followed the gradient poorly.", "At Fe2 and Fe3, a coarser mesh of k-points may change the gradient by up to a quarter, or by 0.04 × 10²¹ V/m² where it is small."]}, "run_times": {"this_property": ["r²SCAN single point with electric field gradients, 2 runs (16 atoms, spin-polarised): 26 s (500 k-points) and 39 s (11×11×11 k-mesh) on 16 vCPUs (AMD EPYC).", "r²SCAN single point (16 atoms, 1,024 k-points, spin-polarised): 60 s on 16 vCPUs (AMD EPYC).", "Together these used 33 vCPU-minutes."]}}